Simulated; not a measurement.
{"material": "amorphous AlN", "defect": "Ti in place of Al", "method": "These results are calculated by density functional theory, in the hybrid HSE06 unless a key names another functional. The film is modelled by 6 periodic cells, with no surface, which were chosen from 12 for a low energy and a wide gap. First the learned potential PET-MAD-S 1.6 quenched them from the melt at about 100 K/ps, with springs to keep hot anions from pairing. r²SCAN then aged each by keeping whichever of over 100 local disturbances lowered it, and r²SCAN+rVV10 relaxed it to zero stress. Plain r²SCAN then relaxed its atoms once more. Each site is a random Al atom of a cell. The film only relaxes about the defect, and isn't melted or annealed with it, so an impurity that was there during growth may be bonded otherwise. Our plane-wave PAW DFT code relaxed each charge at fixed volume and spin, first in r²SCAN (500 eV) from distorted starts and from the neighbouring charges' structures, and then in HSE06 (450 eV) from the best of those, at the k-point (¼, ¼, ¼), with Γ too for the band edges. Spin–orbit coupling and zero-point motion are left out. Charged cells have Kumagai and Oba's correction, and vertical levels that of Gake et al., both in our own code, with the film's dielectric constants from perturbation theory in r²SCAN, at Γ in one to three of its cells.", "known_error": "In our tests, mostly on vacancies, H and main-group guests in oxides and nitrides, a site's thermodynamic level in HSE06 moved by 0.05 eV in VASP at the same structures (root mean square), by 0.2 in a cell four times as large, and by 0.2 with 60% more starts, which moved a mean of six sites by 0.1. Most hardly moved, and a few by 1 eV or more. Those starts moved HSE06's vertical levels by 0.4 eV, and formation energies in both HSE06 and r²SCAN by 0.2, apart from two sites in Si₃N₄. Where we compared them, HSE06's gaps of such cells lay from about 1.5 eV under measured ones (SiO₂ and AlN) to about 1 over (Nb₂O₅), so whether a level near an edge is in a real film's gap isn't settled.", "check_against_measurements": "We found no measured level of an identified defect in an amorphous nitride. In HSE06, eleven vertical levels in amorphous oxides were 0.9 eV from measured absorption, photoemission and detrapping energies (root mean square), which misses our bar of 0.6, though an absorption also has the attraction that these leave out. The error in a change was 1.2 eV, against 2.1 for predicting none. HSE06's thermodynamic levels in two silicate glasses failed against redox potentials in melts: under 80% of pairs were in order, and changes were worse than predicting none. A melt compensates each charge and these cells don't, and the errors follow the defect's charge, by about 1 eV for each unit.", "definitions": "A level is the Fermi level at which two relaxed charges are equal in energy, whatever barrier lies between them. A vertical level keeps the atoms of its first charge, and has no attraction between electron and hole. Each method's edges are its own highest filled and lowest empty levels of the same cell with nothing added. They can be tail states, and they and the film's own traps can lie on the miscoordinated atoms that a fast quench leaves. U is the level at which a charge gains an electron less that at which it loses one. It is given only at sites where every carrier is on or beside the defect, and the spin on the Ti changes in both steps with no bond between anions made or broken, so its mean needn't be the difference of the mean levels. A carrier counts as spread if under about half of it lies in a sphere of 15 atoms' volume. So small a cell can't hold a shallow, hydrogen-like state. A state with no unpaired electron is spin-restricted. Each method has its own state of each charge, which is the lowest that it found, except that one with a spread carrier has to be 0.7 eV lower to count, and one with a carrier trapped elsewhere 0.5 eV. Charges that weren't tried can be lower, as the film itself can trap further carriers. A bond is any contact within 0.45 Å of the covalent radii's sum that no third atom bridges at over 80°. Formation energies have the Fermi level at the method's own valence edge, and exchange atoms with ω-Ti and fcc Al. They leave out what the glass itself gained, where undoing the defect shows a gain. If the Ti held all the change, its formal valence would be the charge plus 3. An atom's spin or share is that in its Voronoi cell.", "charges_tried": ["+1", "0", "−1"], "site": "6 of 6", "place_angstrom": [6.92, 2.48, 2.46], "bonds_of_the_Al_that_was_there_in_r2scan": "N at 1.88, N at 1.91, N at 1.92, N at 1.93 Å", "the_host_cells_atoms_by_number_of_bonds_in_r2scan": {"Al": {"4": 51, "5": 3}, "N": {"3": 1, "4": 49, "5": 4}}, "structure_before_relaxing_made_from_the_r2scan_host": {"lattice_angstrom": [[10.345, -0.01, -0.03], [-0.01, 10.449, 0.136], [-0.03, 0.136, 10.866]], "positions_angstrom": {"Al1": [2.64, 5.75, 8.43], "Al2": [3.62, 6.28, 2.15], "Al3": [2.04, 7.48, 6.22], "Al4": [5.3, 8.12, 1.53], "Al5": [7.94, 7.96, 10.66], "Al6": [5.84, 3.14, 5.08], "Al7": [7.65, 4.36, 9.12], "Al8": [6.53, 1.86, 7.75], "Al9": [9.34, 6.82, 5.36], "Al10": [10.36, 9.59, 3.05], "Al11": [4.44, 0.67, 1.73], "Al12": [5.62, 0.11, 3.79], "Al13": [2.45, 4.37, 10.92], "Al14": [2.85, 9.92, 7.93], "Al15": [1.67, 7.42, 3.79], "Al16": [7.8, 7.5, 7.73], "Al17": [8.33, 1.03, 4.96], "Al18": [0.64, 2.03, 5.98], "Al19": [1.8, 2.66, 8.92], "Al20": [5.23, 5.73, 10.55], "Al21": [6.14, 2.59, 10.86], "Al22": [9.36, 6.73, 2.47], "Al23": [0.4, 8.05, 8.86], "Al24": [0.54, 1.56, 3.34], "Al25": [3.15, 2.39, 3.88], "Al26": [5.68, 9.65, 6.61], "Al27": [4.69, 4.04, 8.49], "Al28": [10.06, 10.11, 10.99], "Al29": [8.53, 9.84, 7.49], "Al30": [0.27, 9.4, 5.95], "Al31": [2.78, 9.32, 10.89], "Al32": [9.11, 4.09, 4.35], "Al33": [3.48, 5.15, 5.01], "Al34": [10.17, 5.59, 10.41], "Al35": [7.68, 0.61, 10.3], "Al36": [5.56, 6.44, 7.21], "Al37": [9.65, 2.34, 0.02], "Al38": [3.6, 1.76, 6.74], "Al39": [4.8, 7.65, 4.52], "Al40": [7.97, 4.5, 6.61], "Al41": [4.19, 0.7, 9.64], "Al42": [6.62, 5.7, 3.8], "Al43": [1.18, 4.6, 2.5], "Al44": [5.08, 8.02, 9.23], "Al45": [2.92, 10.09, 4.82], "Al46": [0.63, 4.9, 7.14], "Al47": [1.4, 7.38, 0.96], "Al48": [4.95, 3.97, 2.18], "Al49": [7.71, 8.61, 4.57], "Al50": [1.81, 1.55, 1.06], "Al51": [8.36, 4.76, 1.29], "Al52": [7.67, 10.29, 2.05], "Al53": [9.46, 1.95, 8.0], "N54": [5.98, 4.13, 9.87], "N55": [0.46, 7.91, 2.46], "N56": [3.27, 7.87, 1.24], "N57": [9.7, 2.33, 4.52], "N58": [6.03, 7.5, 10.78], "N59": [3.22, 0.49, 0.4], "N60": [3.07, 8.22, 4.76], "N61": [5.84, 9.87, 2.08], "N62": [0.7, 6.13, 8.79], "N63": [7.28, 4.28, 4.94], "N64": [0.55, 7.65, 5.19], "N65": [1.05, 10.38, 4.45], "N66": [7.84, 1.72, 0.98], "N67": [8.13, 6.94, 3.87], "N68": [2.37, 2.3, 5.52], "N69": [3.87, 0.68, 3.49], "N70": [0.99, 8.83, 10.5], "N71": [4.44, 6.21, 8.76], "N72": [2.98, 4.07, 9.14], "N73": [9.6, 5.1, 5.93], "N74": [1.31, 5.5, 0.75], "N75": [8.6, 8.37, 6.25], "N76": [0.31, 0.53, 1.61], "N77": [4.03, 4.94, 0.94], "N78": [1.45, 8.81, 7.45], "N79": [6.04, 1.22, 9.56], "N80": [8.82, 8.44, 8.93], "N81": [5.07, 6.1, 5.5], "N82": [7.96, 3.04, 7.82], "N83": [8.89, 6.48, 0.65], "N84": [5.23, 2.29, 1.53], "N85": [1.81, 2.74, 2.59], "N86": [3.94, 10.38, 6.47], "N87": [1.17, 2.86, 10.68], "N88": [6.04, 8.19, 7.69], "N89": [8.58, 10.01, 3.69], "N90": [6.69, 1.64, 4.13], "N91": [2.9, 1.29, 8.42], "N92": [3.86, 9.33, 9.39], "N93": [2.34, 5.64, 6.58], "N94": [5.27, 6.83, 2.89], "N95": [7.3, 5.74, 7.82], "N96": [5.13, 2.9, 6.97], "N97": [8.31, 9.46, 0.56], "N98": [9.69, 4.82, 2.73], "N99": [4.41, 3.75, 4.01], "N100": [9.81, 0.56, 6.61], "N101": [7.1, 0.41, 6.77], "N102": [9.38, 1.06, 9.64], "N103": [6.82, 4.38, 2.23], "N104": [5.96, 9.05, 4.88], "N105": [8.92, 4.17, 10.49], "N106": [0.53, 3.06, 7.61], "N107": [2.39, 5.72, 3.46], "Ti108": [6.92, 2.48, 2.46]}}, "gap_in_hse06_ev": 3.47, "gap_in_r2scan_ev": 2.75, "levels": [{"charges": "+1/0", "above_valence_edge_in_hse06_ev": 1.95, "below_conduction_edge_in_hse06_ev": 1.52, "above_valence_edge_in_r2scan_ev": 1.63}, {"charges": "0/−1", "above_valence_edge_in_hse06_ev": 3.03, "below_conduction_edge_in_hse06_ev": 0.44, "above_valence_edge_in_r2scan_ev": 2.47}], "vertical_levels": [{"from_charge": "+1", "to_charge": "0", "above_valence_edge_in_hse06_ev": 3.04, "below_conduction_edge_in_hse06_ev": 0.43}, {"from_charge": "0", "to_charge": "+1", "above_valence_edge_in_hse06_ev": 0.84, "below_conduction_edge_in_hse06_ev": 2.62}, {"from_charge": "0", "to_charge": "−1", "above_valence_edge_in_hse06_ev": 3.75, "below_conduction_edge_in_hse06_ev": -0.28, "notes_on_hse06": ["Here it lies within the conduction band."]}, {"from_charge": "−1", "to_charge": "0", "above_valence_edge_in_hse06_ev": 2.3, "below_conduction_edge_in_hse06_ev": 1.17}], "u_by_charge_in_hse06_ev": {"0": 1.08}, "states_in_hse06": [{"charge": "+1", "unpaired_electrons": 0, "lowest_of_the_charges_tried_at_fermi_levels": "below 1.95 eV", "formation_energy_in_r2scan_ev": -1.22, "correction_included_in_hse06_ev": 0.29, "bonds_of_the_added_Ti": "N at 1.93, N at 1.94, N at 1.96, N at 1.96 Å", "other_minima": [{"uncorrected_energy_over_this_in_hse06_ev": 0.23, "unpaired_electrons": 0}], "unpaired_electrons_tried_in_either_method": [0], "starts": {"HSE06": 2, "r²SCAN": 8}, "largest_force_ev_per_angstrom": 0.014, "relaxed_positions_of_atoms_that_moved_over_0.15_angstrom": {"Ti108": [7.02, 2.55, 2.55]}}, {"charge": "0", "unpaired_electrons": 1, "carriers": "on or beside the defect", "lowest_of_the_charges_tried_at_fermi_levels": "above 1.95 eV and below 3.03 eV", "formation_energy_in_r2scan_ev": 0.41, "bonds_of_the_added_Ti": "N at 1.98, N at 2.08, N at 2.13, N at 2.22, N at 2.56 Å", "atoms_with_most_spin": [{"atom": "Ti108", "spin": 0.88}], "other_minima": [{"uncorrected_energy_over_this_in_hse06_ev": 0.1, "unpaired_electrons": 1}], "unpaired_electrons_tried_in_either_method": [1], "starts": {"HSE06": 2, "r²SCAN": 9}, "largest_force_ev_per_angstrom": 0.023, "relaxed_positions_of_atoms_that_moved_over_0.15_angstrom": {"Al20": [5.7, 5.58, 11.21], "Al27": [4.74, 4.24, 8.62], "Al44": [5.06, 7.84, 9.26], "N63": [7.27, 4.2, 4.73], "N71": [4.4, 6.19, 8.54], "N84": [5.35, 2.27, 1.64], "N90": [6.64, 1.59, 4.31], "N103": [6.72, 4.67, 1.94], "Ti108": [7.15, 2.63, 2.71]}}, {"charge": "−1", "unpaired_electrons": 2, "carriers": "on or beside the defect", "lowest_of_the_charges_tried_at_fermi_levels": "above 3.03 eV", "formation_energy_in_r2scan_ev": 2.88, "correction_included_in_hse06_ev": 0.05, "bonds_of_the_added_Ti": "N at 2.08, N at 2.17, N at 2.27, N at 2.28, N at 2.52, Al at 2.88 Å", "atoms_with_most_spin": [{"atom": "Ti108", "spin": 1.56}], "unpaired_electrons_tried_in_either_method": [0, 2], "starts": {"HSE06": 1, "r²SCAN": 10}, "largest_force_ev_per_angstrom": 0.022, "relaxed_positions_of_atoms_that_moved_over_0.15_angstrom": {"Al20": [5.72, 5.57, 11.24], "Al27": [4.74, 4.23, 8.65], "Al44": [5.05, 7.83, 9.27], "Al48": [4.93, 3.87, 2.29], "N63": [7.27, 4.22, 4.74], "N71": [4.4, 6.18, 8.56], "N90": [6.64, 1.56, 4.42], "N101": [7.1, 0.36, 6.96], "N103": [6.72, 4.72, 1.94], "Ti108": [7.22, 2.66, 2.76]}}]}